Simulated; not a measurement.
{"formula": "CeO2", "space_group": "Fm-3m", "property": "an insulator's onset of absorption, refractive index and limiting solar efficiency", "method": {"name": "an absorption spectrum, starting from the crystal as relaxed in r²SCAN", "program": "dft", "settings": {"gap": "own", "wavelength": 589, "thickness": 500}, "run_in": "r²SCAN", "by_quantity": ["optical gap: r²SCAN with independent particles and r²SCAN's gap, where absorption reaches 1 per μm; by direct transitions alone, 0.14 eV above the indirect gap", "birefringence: r²SCAN with independent particles and r²SCAN's gap, at 589 nm; in size", "birefringence: r²SCAN with independent particles and r²SCAN's gap, at long wavelengths; in size", "electronic permittivity: r²SCAN with independent particles and r²SCAN's gap", "refractive index: r²SCAN with independent particles and r²SCAN's gap, at 589 nm", "refractive index: r²SCAN with independent particles and r²SCAN's gap, at long wavelengths"], "in_general": "Direct transitions are summed as independent particles, usually on r²SCAN's bands, and all are moved by one shift, to the chosen method's least direct gap. Excitons, local fields, phonons and spin–orbit coupling are left out. Abbe numbers are typically a quarter too high, and absorption near the edge is often only half the measured. The DFT code gives the shifted dielectric function and the gap's transitions, from few k-points, since it interpolates by k·p theory. Our own scripts work out the absorption, indices, Kane energy and a film's limiting efficiency under NREL's ASTM G173 spectrum.", "caveats": ["r²SCAN misplaces the f levels of Ce, so the transitions from or to them are unreliable."]}, "notes": ["r²SCAN misplaces the f levels of Ce, so the transitions from or to them are unreliable."], "structure": {"cell": {"a": 5.438}, "sites": [["Ce", "4a", 0, 0, 0], ["O", "8c", 0.25, 0.25, 0.25]], "relaxed_in": "r²SCAN", "starting_structure": "a measured one from the Crystallography Open Database"}, "values": {"photon_energy_at_which_absorption_reaches_1_per_μm_in_eV": "2.34 (by direct transitions alone, 0.14 eV above the indirect gap)", "height_of_the_onset_of_absorption_above_the_band_gap_in_eV": 0.14, "Kane_energy_of_the_transition_across_the_least_direct_gap_in_eV": 0.01, "spread_of_the_onset_of_absorption_between_polarisations_in_eV": 0, "absorption_coefficient_at_589_nm_in_per_μm": 0, "limiting_solar_efficiency_of_a_film_500_nm_thick_in_%": 14.8, "refractive_index_at_589_nm": 3.15, "refractive_index_at_589_nm_if_that_lies_below_the_direct_gap": 3.15, "long-wave_refractive_index_by_independent_particles": 2.64, "electronic_permittivity_by_independent_particles": 6.96, "birefringence_at_589_nm": 0, "birefringence_at_589_nm_if_that_lies_below_the_direct_gap": 0, "long-wave_birefringence_by_independent_particles": 0, "Abbe_number": null}, "notes_on_the_results": {"notes": ["Optical spectrum by independent particles, in the DFT code with r²SCAN, without excitons, local fields, phonons or spin–orbit coupling. The least direct gap is the same as in r²SCAN, 2.30 eV. The band gap in r²SCAN is 2.20 eV, and without phonons nothing is absorbed between the two.", "The transition across r²SCAN's least direct gap, at a point near k = (0.56, 0.56, 0), is forbidden or nearly so: its Kane energy 2|p|²/m is under 0.01 eV. No transition at that point up to 3.0 eV higher has a mean Kane energy of 1 eV.", "Averaged over polarisations, absorption reaches 1 per μm (10⁴ cm⁻¹) at 2.34 eV, which is 0.14 eV above the band gap of 2.20 eV, and 10 per μm at 2.49 eV. At 589 nm (2.10 eV) there is none.", "Up to 9 eV, the mean ε₂ has peaks of 12 at 2.8 eV, 5.4 at 4.3 eV, 3.9 at 5.9 eV and 3.4 at 7.8 eV.", "With the ions held, the mean permittivity is 6.96 in the static limit, for a long-wave index of 2.64. At 589 nm the refractive index is 3.15. The index rises by 1.1333 from 656 to 486 nm, for an Abbe number of 1.9, which doesn't count, since the crystal absorbs at or near those wavelengths.", "Sunlight (AM1.5G) offers 10.7 mA/cm² above the band gap of 2.20 eV, of which a film 500 nm thick on a mirror, with no reflection at its front, absorbs 8.5 by direct transitions. With only the radiative loss of a perfect absorber with that gap, the film's efficiency would be 14.8%."]}, "run_times": {"this_calculation": ["r²SCAN single point with independent-particle optics, 2 runs (3 atoms, 432 k-points): 2 s (1 k-point for the optics, 18 empty bands) and 6 s (22 empty bands) on 4 vCPUs (Intel Xeon)."]}}